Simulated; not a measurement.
{"material": "amorphous SiO₂/largely crystalline HfO₂ with an oxide layer of 75% Sn and 25% Li", "family": "dipole layers between amorphous silica and largely crystalline hafnia", "design": {"dopant": "Sn", "codopant": "Li", "share": 25}, "added_cations_1e14_per_cm2": {"Li": 1.81, "Sn": 5.44}, "method": "Learned potentials made this structure. NEP89 quenched the two films, and PET-MAD relaxed them, and then, with every mass set to 25 u, melted the middle of the stack at 5000 K, held it at 3200 K for 4.5 ps, cooled it to 1400 K in 9 ps and then to 100 K, and relaxed it. r²SCAN at 500 eV (PAW, Γ point, dipole correction) then relaxed it for up to 12 steps, towards 0.12 eV/Å. Atoms tagged 0 stayed where the potentials put them, and those tagged 2 moved as one body. The undoped stacks' and crystalline oxides' values were calculated beforehand in the DFT code, with the same PAW files. A threshold shift is the vacuum step of a blank, which is the same stack with a layer of HfO₂, less this stack's.", "check_against_measurements": "This method missed its check: for six elements, differences between mean shifts were 0.32 V off, where 0.25 was allowed and predicting no change gives 0.44. That supports a large change's direction, and not its size. The other quantities are unchecked. No measured shift was compared for Li. No measured shift was compared for Sn.", "limits": "There is no silicon channel, gate metal or fixed charge, and the layer was put at the interface by hand. The potentials have no explicit long-range electrostatics. PET-MAD's energies favour large dipoles more than r²SCAN's do, so it probably exaggerates differences between layers. The slab's free faces can set its gap. The melt's height is fixed by an assumed volume for each oxide, which the added thickness mostly repeats.", "note": "This is one small glass. Its step scatters from glass to glass by 0.6 to 1.2 V, depending on the layer, so only the mean of many is a prediction. A state's shares are as the DFT code divides it among the atoms, and another division would give other shares.", "zero_of_the_shifts": "The blank only adds HfO₂ to HfO₂, which should shift nothing, yet its vacuum step lies 0.26 ± 0.05 V from that of the stack with no layer, for an unknown cause. So the zero of these shifts is unsure by about that much, and those from the blank were mostly more negative than the measured ones.", "threshold_shift_of_all_cells_V": {"mean": -0.307, "standard_error": 0.076, "cells": 122, "mean_from_the_stack_with_no_layer": -0.059}, "r2SCAN": {"vacuum_step_hafnia_less_silica_eV": -2.284, "slab_gap_eV": 1.131, "highest_filled_state_shares": {"O": 0.94, "Si": 0.02, "Hf": 0.0, "Sn": 0.01, "Li": 0.03}, "lowest_empty_state_shares": {"O": 0.56, "Si": 0.02, "Hf": 0.03, "Sn": 0.4, "Li": 0.0}, "threshold_shift_V": 0.932, "largest_force_left_eV_per_angstrom": 1.164, "dopants": {"Li": {"effective_coordination_number": 2.6, "oxygen_bond_angstrom": 2.008, "share_of_its_oxygens_on_Si": 0.4, "share_of_its_oxygens_on_Hf": 0.4}, "Sn": {"effective_coordination_number": 4.83, "oxygen_bond_angstrom": 2.025, "share_of_its_oxygens_on_Si": 0.36, "share_of_its_oxygens_on_Hf": 0.45}}, "Si_O_Si_bridges": 43, "oxygens_on_one_Si": 10, "O_O_bonds": 0}, "structure_from_the_learned_potentials": {"cell_angstrom": [10.5, 10.5, 29.0], "elements": "O O O O Si O O Si O Si O Si O O O O O Si Si O O Si Si Si O Si O O O Si O O O Si Si O O O Si O Si O O Si O Si O O Si O O O O O Si O O O O O O Si O Si Si O O O Si O O Si O O Hf O O O O O Hf O Hf Hf O O O Hf Hf O Hf Hf O O Hf Hf O O O O O O O O O Hf O O Hf Hf O O O O O O O Hf O O O Hf Hf Hf O Hf Hf O O O Hf O O O Hf O O O Hf O Hf O Hf O O Sn O O O O Li Sn O Sn O O O O Sn Li Sn Sn O O O", "tags": "111010101100111010101010011111110101000001110000000000011001110011110001112212122212112122222111111122121221212212112121112111222212211221112122111111111111111111111", "positions_angstrom": [[1.503, 3.286, 12.158], [7.705, 8.368, 9.775], [9.654, 2.055, 12.207], [5.884, 2.443, 5.694], [0.67, 1.987, 11.654], [0.564, 1.267, 5.609], [7.115, 2.051, 12.51], [8.22, 1.629, 8.494], [8.889, 6.119, 9.669], [4.153, 5.1, 10.495], [4.979, 0.571, 7.46], [3.121, 4.092, 7.877], [6.86, 8.232, 12.288], [3.496, 9.897, 11.833], [1.883, 5.344, 13.898], [8.508, 2.124, 5.455], [8.329, 10.312, 11.484], [9.2, 8.319, 6.071], [1.602, 8.297, 9.235], [8.0, 7.351, 5.465], [5.571, 1.038, 9.997], [5.835, 0.018, 8.713], [8.057, 8.708, 11.351], [1.862, 1.843, 8.971], [3.276, 1.653, 5.825], [4.518, 7.668, 9.275], [8.286, 1.996, 10.045], [3.199, 4.967, 9.2], [0.312, 5.534, 11.707], [1.677, 4.886, 12.375], [9.386, 7.781, 11.652], [1.282, 9.617, 10.134], [7.012, 6.582, 7.742], [10.063, 6.606, 10.745], [3.934, 6.487, 6.364], [0.682, 7.093, 9.714], [9.583, 1.3, 7.691], [5.411, 6.386, 5.67], [4.66, 1.943, 6.644], [0.157, 7.94, 5.422], [6.974, 6.236, 6.141], [3.071, 8.001, 9.838], [3.165, 1.886, 9.942], [8.274, 1.446, 11.593], [1.915, 0.639, 7.88], [9.534, 1.0, 6.088], [1.792, 3.168, 8.009], [2.84, 7.321, 5.505], [8.152, 7.243, 8.703], [7.395, 0.229, 8.306], [2.162, 9.77, 5.619], [4.149, 7.168, 7.806], [7.429, 4.682, 5.823], [3.195, 5.057, 6.589], [1.643, 8.293, 6.002], [4.441, 1.873, 12.387], [5.085, 6.433, 10.205], [9.048, 9.944, 5.82], [7.467, 2.858, 7.736], [1.5, 8.417, 12.608], [4.973, 3.697, 10.658], [1.76, 1.071, 15.796], [4.41, 3.12, 7.733], [1.981, 0.748, 6.234], [4.561, 2.082, 10.759], [0.636, 1.938, 10.011], [5.374, 9.026, 9.088], [1.28, 0.622, 12.22], [7.337, 3.072, 6.128], [9.196, 7.953, 7.674], [1.437, 8.235, 7.599], [1.86, 9.67, 11.721], [7.588, 0.488, 19.486], [0.4, 8.481, 19.931], [2.176, 0.422, 23.15], [0.423, 6.821, 23.574], [5.672, 3.209, 17.885], [2.179, 9.669, 21.566], [7.439, 3.195, 19.907], [5.676, 9.676, 21.562], [9.175, 0.424, 23.148], [5.676, 7.15, 21.763], [9.275, 9.788, 19.497], [5.676, 0.426, 23.146], [0.868, 5.454, 16.354], [0.344, 0.395, 19.118], [5.676, 1.9, 21.756], [7.287, 1.905, 18.106], [7.427, 8.263, 22.046], [7.426, 4.381, 23.519], [5.675, 5.676, 23.151], [0.427, 3.009, 22.048], [3.927, 4.38, 23.523], [0.421, 3.728, 19.831], [7.397, 7.223, 18.131], [3.971, 1.919, 18.178], [5.604, 0.702, 17.91], [7.404, 5.74, 19.644], [5.695, 6.233, 14.022], [2.834, 3.641, 17.652], [0.426, 4.379, 23.519], [9.176, 7.144, 21.753], [5.81, 5.852, 17.789], [7.429, 6.823, 23.573], [7.394, 8.456, 19.902], [7.427, 3.013, 22.045], [2.176, 7.142, 21.76], [0.039, 8.23, 15.779], [3.925, 8.261, 22.05], [9.076, 4.529, 19.334], [7.426, 9.631, 23.521], [0.424, 9.628, 23.517], [1.892, 6.217, 18.677], [2.176, 1.892, 21.758], [3.742, 0.447, 19.569], [5.578, 8.36, 17.995], [3.924, 6.822, 23.578], [5.737, 4.568, 19.419], [9.177, 1.895, 21.758], [4.066, 5.69, 19.645], [3.948, 3.128, 19.924], [2.304, 4.47, 19.414], [3.925, 3.012, 22.048], [3.842, 7.104, 18.185], [9.376, 6.274, 18.248], [2.032, 9.795, 19.259], [2.175, 5.672, 23.151], [5.675, 4.428, 21.564], [3.925, 1.572, 23.574], [3.927, 9.63, 23.523], [5.722, 5.296, 15.736], [7.425, 1.573, 23.572], [9.173, 9.672, 21.563], [8.791, 8.908, 17.725], [5.601, 9.785, 19.399], [9.177, 4.422, 21.562], [0.426, 1.57, 23.577], [2.246, 8.466, 17.76], [0.533, 7.058, 17.342], [7.186, 6.966, 16.035], [9.176, 5.675, 23.145], [2.478, 0.87, 17.285], [0.427, 8.258, 22.045], [2.178, 4.421, 21.567], [6.976, 3.678, 15.134], [9.274, 9.805, 15.948], [2.452, 0.07, 14.751], [4.75, 8.668, 14.262], [3.751, 6.031, 16.334], [1.773, 2.625, 15.33], [3.956, 7.049, 13.475], [4.071, 10.427, 13.66], [3.895, 8.456, 19.909], [6.635, 8.014, 14.271], [0.162, 0.729, 15.872], [8.226, 1.096, 16.526], [4.393, 3.881, 14.911], [5.291, 0.966, 14.807], [9.154, 2.882, 15.615], [0.743, 7.738, 14.066], [2.484, 4.463, 15.666], [5.758, 2.618, 13.9], [8.704, 3.449, 17.693], [3.121, 5.374, 11.713], [8.005, 9.422, 14.53]]}, "structure_after_r2SCAN": {"cell_angstrom": [10.5, 10.5, 29.0], "elements": "O O O O Si O O Si O Si O Si O O O O O Si Si O O Si Si Si O Si O O O Si O O O Si Si O O O Si O Si O O Si O Si O O Si O O O O O Si O O O O O O Si O Si Si O O O Si O O Si O O Hf O O O O O Hf O Hf Hf O O O Hf Hf O Hf Hf O O Hf Hf O O O O O O O O O Hf O O Hf Hf O O O O O O O Hf O O O Hf Hf Hf O Hf Hf O O O Hf O O O Hf O O O Hf O Hf O Hf O O Sn O O O O Li Sn O Sn O O O O Sn Li Sn Sn O O O", "tags": "111010101100111010101010011111110101000001110000000000011001110011110001112212122212112122222111111122121221212212112121112111222212211221112122111111111111111111111", "positions_angstrom": [[1.497, 3.143, 12.166], [7.744, 8.376, 9.765], [9.622, 2.016, 12.236], [5.884, 2.443, 5.694], [0.621, 1.868, 11.638], [0.564, 1.267, 5.609], [7.059, 2.044, 12.335], [8.22, 1.629, 8.494], [8.849, 6.08, 9.64], [4.125, 5.095, 10.49], [4.979, 0.571, 7.46], [3.121, 4.092, 7.877], [6.822, 8.083, 12.169], [3.4, 9.997, 11.69], [1.685, 5.295, 13.774], [8.508, 2.124, 5.455], [8.339, 10.25, 11.528], [9.2, 8.319, 6.071], [1.574, 8.212, 9.207], [8.0, 7.351, 5.465], [5.573, 1.047, 9.987], [5.835, 0.018, 8.713], [8.065, 8.649, 11.34], [1.862, 1.843, 8.971], [3.276, 1.653, 5.825], [4.508, 7.674, 9.269], [8.332, 1.971, 10.039], [3.184, 4.969, 9.198], [0.213, 5.369, 11.618], [1.592, 4.754, 12.252], [9.429, 7.721, 11.63], [1.142, 9.479, 10.132], [7.012, 6.582, 7.742], [10.039, 6.518, 10.674], [3.934, 6.487, 6.364], [0.725, 6.944, 9.691], [9.583, 1.3, 7.691], [5.411, 6.386, 5.67], [4.66, 1.943, 6.644], [0.157, 7.94, 5.422], [6.974, 6.236, 6.141], [3.058, 8.02, 9.833], [3.148, 1.908, 9.949], [8.277, 1.388, 11.549], [1.915, 0.639, 7.88], [9.534, 1.0, 6.088], [1.792, 3.168, 8.009], [2.84, 7.321, 5.505], [8.152, 7.243, 8.703], [7.395, 0.229, 8.306], [2.162, 9.77, 5.619], [4.149, 7.168, 7.806], [7.429, 4.682, 5.823], [3.195, 5.057, 6.589], [1.643, 8.293, 6.002], [4.436, 1.827, 12.35], [5.036, 6.439, 10.234], [9.048, 9.944, 5.82], [7.467, 2.858, 7.736], [1.719, 8.334, 12.634], [4.943, 3.701, 10.682], [1.283, 1.334, 15.461], [4.41, 3.12, 7.733], [1.981, 0.748, 6.234], [4.557, 2.082, 10.724], [0.63, 1.863, 10.014], [5.382, 9.024, 9.112], [1.074, 0.439, 12.198], [7.337, 3.072, 6.128], [9.196, 7.953, 7.674], [1.437, 8.235, 7.599], [1.819, 9.584, 11.649], [7.188, 0.35, 19.181], [0.002, 8.298, 19.59], [1.786, 0.254, 22.852], [0.034, 6.652, 23.276], [5.328, 3.155, 17.565], [1.79, 9.5, 21.268], [7.069, 3.063, 19.572], [5.287, 9.508, 21.264], [8.786, 0.255, 22.85], [5.287, 6.981, 21.465], [8.88, 9.671, 19.226], [5.286, 0.258, 22.849], [0.275, 5.688, 16.056], [-0.03, 0.263, 18.854], [5.286, 1.731, 21.459], [6.902, 1.819, 17.86], [7.038, 8.094, 21.748], [7.037, 4.212, 23.221], [5.286, 5.507, 22.853], [0.038, 2.84, 21.75], [3.538, 4.211, 23.225], [0.066, 3.609, 19.536], [7.036, 7.08, 17.894], [3.605, 1.848, 17.806], [5.239, 0.638, 17.617], [6.998, 5.589, 19.382], [5.256, 6.267, 13.825], [2.475, 3.658, 17.29], [0.037, 4.21, 23.221], [8.787, 6.976, 21.455], [5.362, 5.815, 17.582], [7.04, 6.654, 23.275], [7.024, 8.338, 19.594], [7.038, 2.844, 21.747], [1.787, 6.973, 21.462], [-0.092, 8.373, 15.576], [3.536, 8.092, 21.752], [8.726, 4.424, 19.103], [7.037, 9.462, 23.223], [0.035, 9.46, 23.219], [1.51, 6.111, 18.332], [1.787, 1.723, 21.46], [3.336, 0.346, 19.158], [5.201, 8.309, 17.71], [3.535, 6.653, 23.28], [5.331, 4.465, 19.148], [8.788, 1.726, 21.46], [3.658, 5.59, 19.415], [3.535, 3.004, 19.564], [1.918, 4.391, 19.146], [3.536, 2.844, 21.75], [3.478, 7.046, 17.987], [9.0, 6.16, 18.081], [1.651, 9.673, 19.087], [1.786, 5.504, 22.854], [5.286, 4.259, 21.266], [3.536, 1.403, 23.276], [3.538, 9.461, 23.225], [5.265, 5.342, 15.514], [7.036, 1.405, 23.274], [8.784, 9.504, 21.265], [8.573, 8.685, 17.462], [5.226, 9.698, 19.101], [8.788, 4.253, 21.264], [0.037, 1.401, 23.279], [1.904, 8.435, 17.552], [0.1, 7.206, 17.253], [6.846, 6.887, 15.824], [8.786, 5.506, 22.847], [1.954, 1.052, 16.903], [0.038, 8.089, 21.747], [1.789, 4.252, 21.269], [7.344, 3.454, 14.912], [8.958, 9.694, 15.704], [2.342, 0.985, 14.342], [4.45, 8.797, 14.115], [3.373, 6.038, 16.061], [0.658, 2.964, 15.422], [3.332, 7.303, 13.06], [3.93, 10.611, 13.502], [3.521, 8.355, 19.642], [6.268, 7.996, 14.078], [-0.258, 0.779, 15.248], [8.05, 0.928, 16.43], [4.461, 3.69, 14.765], [5.298, 0.882, 14.713], [9.059, 2.544, 15.566], [0.453, 7.702, 13.832], [1.9, 4.7, 15.622], [5.823, 2.511, 13.805], [8.57, 3.263, 17.446], [3.016, 5.342, 11.674], [7.73, 9.31, 14.321]]}, "run_times": ["melt and quench of 2 cells with the learned potential PET-MAD, 64 runs (165 atoms): 2,043 to 7,352 s each on 4 vCPUs (AMD EPYC, Intel Xeon).", "r²SCAN relaxation, 126 runs (165 atoms): 115 to 735 s each on 16 vCPUs (AMD EPYC, Intel Xeon).", "HSE06 single point, 3 runs (165 atoms): 440 to 572 s each on 16 vCPUs (AMD EPYC)."]}